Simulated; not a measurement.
{"step": "HCl* + O* → OH* + Cl*", "face": "NiSi₂(111)", "about": "Part of a network of reactions for the thermal atomic layer deposition of NiSi2 on itself. In rev-vdW-DF2 it had the lowest surface energy of 18 endings of 9 low-index faces that aren't polar, each in its smallest cell, at chemical potentials midway between those of the film's equilibria with its two neighbouring solids. In rev-vdW-DF2's tests of this slab with Cl, CO and an adatom, a finer k-mesh than the energies' moved an energy of adsorption by up to 0.02 eV (2.5%), a wider cell (where the site was the same) by 0.009 eV (1.1%), and more held layers by 0.01 eV (1.2%), where the percentages are of those energies' mean size.", "method": "Plane-wave PAW DFT in our DFT code. rev-vdW-DF2 made the structures and vibrations, from starts that learned potentials proposed, and r²SCAN+rVV10, optB88-vdW and RPBE are single points on those structures. optB88-vdW is close kin to rev-vdW-DF2, so their agreement shows little, and RPBE has no dispersion, so it binds large fragments too weakly. A star marks what is adsorbed. Each fragment is alone in its cell on a clean face, where a film that grows is crowded and rough. Energies are electronic, with no zero-point energy unless they say so. The slab is Ni36Si72, with its lowest 54 atoms held, in a cell of 1.15 nm² by 27.5 Å, with a dipole correction. Its k-mesh is 2×2 shifted for structures and 3×3 shifted for energies, which are extrapolated from a Gaussian smearing of 0.2 eV. Each energy had a search for lower electronic states. rev-vdW-DF2's also tested for a magnet, and the other methods have spin only where it found one. Wavenumbers are with the slab held still, so by the reduced mass the stretch of a bond to one of its atoms is too low, by up to about half where that atom is much the lighter. Reactants and products are each at their lowest found, and apart, from runs that aren't among those timed here. Atoms count as bonded within 1.22 times the sum of their covalent radii plus 0.1 Å, and hollows of different stacking aren't told apart.", "search": "The learned potential PET-MAD began 36 scans and 80 guesses with the bonds half made, and refined the lowest, which it also tried at 24 other places. Another learned potential climbed from 32 copies of the lowest tops. DFT tried 2 of the lowest paths, and a lower one may exist. Moves between sites and conformers are taken to be faster than the step. One calculator jumped between all these structures, which is the likely cause of any warning on its trajectory's energy.", "known_errors": ["Against 15 barriers of small molecules on Ru, Rh, Ir and NiAl, derived from measurements (three are those of functionals that match molecular beams, one of them RPBE), the mean absolute error was 0.41 eV (46% of the mean size) in rev-vdW-DF2, 0.50 (55%) in r²SCAN+rVV10, 0.35 (39%) in optB88-vdW and 0.16 (18%) in RPBE. On average rev-vdW-DF2 put the 7 from the gas 0.56 eV (77%) too low, the 5 splittings on the surface 0.29 eV (31%) too low and the 3 recombinations 0.28 eV (22%) too high. In rev-vdW-DF2, 29 differences between them of over 0.2 eV (0.87 on average) were 58% off, and 86% had the right sign. So rev-vdW-DF2 missed our pass mark (0.2 eV and 25%, with differences under 50% off and 85% right in sign). RPBE met it. Trends between faces are barely tested. No measured case had a halogen, a precursor or a large ligand, or was on Mo or a silicide.", "A random 162 steps were searched again on PET-MAD alone, about three times as hard and from another seed. In rev-vdW-DF2 its top was over 0.1 eV lower (about 14% of a typical barrier) in 24, and that much higher in 11. Only 10 of the lower ones were converged saddles that lead to the products, and those were at most 0.5 eV lower.", "As a test of the program alone, VASP made r²SCAN+rVV10 single points on the same structures for 1099 steps of smaller fragments without spin. Its barriers differed from our DFT code's by a mean 0.004 eV (0.6% of their mean size), and by at most 0.03."], "outcome": "On the lowest proposed path DFT couldn't converge this step's saddle, so the barrier is only an estimate, which may be too high or too low. The top is no stationary point: DFT relaxed it with its reacting coordinates held where PET-MAD's path was highest, and with springs on any other bond within the adsorbate that was about to part. ", "reaction_energy_eV": {"rev-vdW-DF2": -2.16, "r²SCAN+rVV10": -2.48, "optB88-vdW": -2.12, "RPBE": -1.99, "range": "0.49 eV, 22% of their mean size (0.36 eV without RPBE)", "signs": "agree"}, "in_rev-vdW-DF2": {"apart": {"HCl*": "no bond to the slab", "O*": "O to 1 Si", "Cl*": "Cl to 1 Si", "OH*": "O to 1 Si"}, "at_the_top": {"bonds_to_the_slab_Å": {"O3–Si(s)": [1.6], "O3–Ni(s)": [2.15]}, "own_bonds_Å": {"Cl1–H2": 1.3}, "bader_charge_e": -1.4, "bader_charges_e": {"Cl1": -0.3, "H2": 0.25, "O3": -1.35}, "work_function_eV": {"clean": 4.74, "with_it": 5.32}, "d_band_centre_of_the_bonded_atoms_when_clean_eV": -2.67, "largest_move_of_a_slab_atom_Å": 0.15, "wavenumbers_cm-1": "148i 14i 23 52 159 167 213 752 2700"}}, "run_times": ["a search for a fragment's poses with the learned potential PET-MAD (110 atoms): 308 s on 16 vCPUs (AMD EPYC).", "a search for a step's saddles with the learned potential PET-MAD (111 atoms): 5,797 s on 16 vCPUs (AMD EPYC).", "rev-vdW-DF2 search for a saddle and its ends in our DFT code, with the learned potential PET-MAD choosing the steps (111 atoms): 3,559 s on 16 vCPUs (AMD EPYC).", "rev-vdW-DF2 relaxation of a slab in our DFT code (108 atoms): 33 s on 16 vCPUs (AMD EPYC).", "rev-vdW-DF2 single point on a slab in our DFT code, with a search for lower electronic states, 3 runs (108 to 111 atoms): 26 to 305 s each on 16 vCPUs (AMD EPYC).", "r²SCAN+rVV10 single point on a slab in our DFT code, with a search for lower electronic states, 2 runs (108 to 111 atoms): 128 to 166 s each on 16 vCPUs (AMD EPYC).", "optB88-vdW single point on a slab in our DFT code, with a search for lower electronic states, 2 runs (108 to 111 atoms): 47 to 60 s each on 16 vCPUs (AMD EPYC).", "RPBE single point on a slab in our DFT code, with a search for lower electronic states, 2 runs (108 to 111 atoms): 34 to 45 s each on 16 vCPUs (AMD EPYC).", "searches for saddles and their ends with a learned potential, and not DFT (111 atoms): 35 s on one shared H100.", "rev-vdW-DF2 force constants of an adsorbate by finite differences in our DFT code (111 atoms): 370 s on 16 vCPUs (AMD EPYC)."]}